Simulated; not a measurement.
{"formula": "KFe(HPO3)2", "space_group": "P6_3mc", "property": "electric field gradients and quadrupole couplings", "method": {"name": "r²SCAN+U (U = 2.5 eV on Fe)", "program": "dft", "known_error": "In our tests on 74 crystals, none a known magnet or with a U, 83 quadrupole couplings lay typically 10% from the measured ones, but small ones can be far off, and in four salts with nearly degenerate d orbitals Fe's Mössbauer splittings were mostly 1.6 to 3 times too large."}, "notes": ["The gradients are for atoms at rest. Vzz is the tensor's principal value of largest size. A coupling is the size of eQVzz/h, for the isotope's tabulated quadrupole moment Q (Stone, IAEA, INDC(NDS)-0833, 2021). A site's number counts its element's sites in the structure's order.", "The gradients are those of the magnetic state, whose order, uneven filling of the orbitals or slight distortion can give a site a gradient or an asymmetry that the structure's symmetry forbids. Where it makes a site's atoms differ, the largest is given. An NQR line leaves out the hyperfine field of that order, which would split it.", "Our tests had no ²H. Where water or a CH₃, NH₃ or NH₄ group turns, a measured coupling is an average, and can be far smaller.", "The remaining notes are on the crystal's structure and ground state.", "In our tests on oxides, the gap in r²SCAN with a U missed measured ones by 0.5 eV on average, and was about as often too wide as too narrow.", "r²SCAN+U can choose the wrong magnetic order, or give one to a crystal that really has none."], "values": {"sites": {"K": {"Vzz_1e21_V_per_m2": -0.096, "asymmetry": 0.02, "Vzz_axis": "along c", "isotope": "39K", "quadrupole_coupling_size_MHz": 0.139, "highest_NQR_line_MHz": 0.07}, "Fe": {"Vzz_1e21_V_per_m2": 1.54, "asymmetry": 0.01}, "H1": {"Vzz_1e21_V_per_m2": 1.76, "asymmetry": 0.0, "isotope": "2H", "quadrupole_coupling_size_MHz": 0.121, "highest_NQR_line_MHz": 0.091}, "H2": {"Vzz_1e21_V_per_m2": 1.7, "asymmetry": 0.0, "isotope": "2H", "quadrupole_coupling_size_MHz": 0.117, "highest_NQR_line_MHz": 0.088}, "P1": {"Vzz_1e21_V_per_m2": -2.47, "asymmetry": 0.01}, "P2": {"Vzz_1e21_V_per_m2": -2.13, "asymmetry": 0.01}, "O1": {"Vzz_1e21_V_per_m2": 8.18, "asymmetry": 0.44, "isotope": "17O", "quadrupole_coupling_size_MHz": 5.07, "highest_NQR_line_MHz": 1.47}, "O2": {"Vzz_1e21_V_per_m2": 9.43, "asymmetry": 0.25, "isotope": "17O", "quadrupole_coupling_size_MHz": 5.83, "highest_NQR_line_MHz": 1.73}}}, "structure": {"cell": {"a": 5.342, "c": 12.21}, "sites": [["K", "2b", "1/3", "2/3", 0], ["Fe", "2b", "1/3", "2/3", 0.296], ["H", "2a", 0, 0, 0.2399], ["H", "2b", "1/3", "2/3", 0.5515], ["P", "2a", 0, 0, 0.3537], ["P", "2b", "1/3", "2/3", 0.6657], ["O", "6c", 0.1572, 0.8428, 0.3937], ["O", "6c", 0.4921, 0.5079, 0.6987]], "relaxed_in": "r²SCAN+U (U = 2.5 eV on Fe)", "starting_structure": "a calculated one from the Materials Cloud three-dimensional crystals database, as copied in the data set Massive Atomic Diversity"}, "ground_state": {"method": "r²SCAN+U", "program": "dft", "energy_above_hull_meV_per_atom": 34, "magnetic_order": "antiferromagnetic"}, "notes_on_the_results": {"notes": ["Among the atoms of K, Vzz lies along 2 different directions."]}, "run_times": {"this_property": ["r²SCAN+U single point with electric field gradients (48 atoms, 72 k-points, spin-polarised): 52 s on 16 vCPUs (AMD EPYC)."]}}